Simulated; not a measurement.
{"guest": "Sc", "face": "TaSi₂(10-12)", "about": "Sc in place of Ta, from the face inwards. That bears on whether it gathers at the face of a growing film of TaSi2, or is buried in it. The face was cut from the crystal with a = 4.80, c = 6.59 Å, with Si outermost.", "method": "Plane-wave PAW DFT in VASP 6.6.1, with its usual datasets at 450 eV. rev-vdW-DF2 made the structures, from the proposals of the learned potential PET-MAD. RPBE, BEEF-vdW and r²SCAN+rVV10 are single points on those, with all lengths scaled to each one's own lattice. The face is an ideal one, in a small cell with no other defect, and energies are electronic unless they say otherwise. The slab is Ta24Si52, 10.2 Å thick with its lowest 24 atoms held, in a cell of 1.02 nm² by 23.9 Å. Its k-mesh is 2×2 shifted for structures and 4×3 shifted for energies, which are extrapolated from a Gaussian smearing of 0.2 eV, and have a dipole correction. The slab's runs have no spin, and each state was tested for a magnet from one start in rev-vdW-DF2. As the clean slab relaxed, an atom moved by 0.37 Å from the ideal cut. Against rev-vdW-DF2's, lengths are +0.6% in RPBE, +0.0% in BEEF-vdW, -0.5% in r²SCAN+rVV10. The guest is counted from solid Sc, and the atom that it replaces from solid Ta, which needn't be in equilibrium with this compound.", "search": "One Ta atom was replaced in each of 4 of its planes. At each site, PET-MAD relaxed 32 starts up to 1.5 Å off the site, and DFT the lowest one or two that stayed within 2.4 Å of it and left the other atoms on theirs. Any structure in which whole planes of the film had slid was set aside, even if lower, since these values are for the unfaulted film. The guest may be lower between the atoms, on top of the face, or where a neighbour has filled the site, none of which is sought here, and nor is any barrier.", "known_errors": ["Our check against measurements, mostly quoted ones, had only lone atoms in pure metals, with no halogen and only two on a lattice site. It added the interstitials' zero-point energies. For the deepest H's energy against the enthalpy of solution in the bulk, in 14 cases (H), rev-vdW-DF2 was off by a mean 0.11 eV (24% of their mean size), and by 21% in the changes between them, which met our mark. The first figure is 42% in RPBE, 52% in BEEF-vdW and 23% in r²SCAN+rVV10. For the face's state against the deepest, beside the enthalpy of segregation, in 15 cases (C, S, Si and H), rev-vdW-DF2 was off by a mean 0.29 eV (23% of their mean size), and by 56% in the changes between them, which missed our mark. The first figure is 25% in RPBE, 25% in BEEF-vdW and 30% in r²SCAN+rVV10. Those on a lattice site were off by 0.70 eV (50%) and 0.75 eV (79%), against measurements that we had marked beforehand as weak.", "In random samples, the differences between a case's states and tops moved by a mean 0.01 eV (1% of their mean size) and at most 0.10 eV, in 174 cases, with two more k-points each way in rev-vdW-DF2. Lone atoms' formation energies then moved by a mean 0.01 eV (1% of their mean size) and at most 0.14 eV, in 171 cases. The Bader charges' grid wasn't tested.", "Our DFT code, a second code with its own datasets, differed on the energies between states and tops by a mean 0.02 eV (1% of their mean size) and at most 0.14 eV, in 122 cases, and in r²SCAN+rVV10 by a mean 0.02 eV (1% of their mean size) and at most 0.15 eV, in 122 cases. It didn't repeat the formation energies.", "On lattice sites, a larger slab moved those differences in rev-vdW-DF2 by a mean 0.11 eV (13% of their mean size) and at most 0.53 eV, in 18 cases, and the formation energies by a mean 0.09 eV (5% of their mean size) and at most 0.59 eV, in 20 cases.", "Between the atoms, a larger slab moved those differences in rev-vdW-DF2 by a mean 0.08 eV (4% of their mean size) and at most 0.37 eV, in 9 cases, and the formation energies by a mean 0.05 eV (4% of their mean size) and at most 0.20 eV, in 9 cases.", "With three times the starts, on the same potential, 1 of 119 states and 1 of 15 tops were new or over 0.05 eV lower."], "sites": [{"site_under_the_outermost_atoms_Å": 0.8, "the_guest_lies": "in the site", "formation_energy_eV": {"rev-vdW-DF2": -0.42, "RPBE": -0.24, "BEEF-vdW": -0.3, "r²SCAN+rVV10": -0.26, "range": "0.18 eV, 59% of their mean size", "signs": "agree"}, "energy_over_that_at_4.2_Å_eV": {"rev-vdW-DF2": -0.74, "RPBE": -0.76, "BEEF-vdW": -0.78, "r²SCAN+rVV10": -0.83, "range": "0.09 eV, 12% of their mean size", "signs": "agree"}, "in_rev-vdW-DF2": {"move_off_the_site_Å": 0.34, "height_over_the_clean_face's_outermost_atoms_Å": -0.45, "nearest_neighbours_Å": {"Si": [2.67, 2.69, 2.7, 2.76, 2.8, 2.82, 2.88, 2.91], "Ta": [3.27]}, "bader_charge_e": 1.35, "largest_move_of_a_film_atom_Å": 0.23, "it_and_its_neighbours_Å": "Sc 0.00 0.00 -0.45; Si 0.26 2.61 0.06; Si 2.48 -0.93 0.02; Si 1.22 -1.88 -1.95; Si -1.16 -0.74 -2.84; Si -2.55 -1.05 0.03; Si -2.38 1.16 -1.41; Si 2.43 1.22 -1.40; Si -0.02 2.19 -2.37; Ta -1.20 -2.94 -1.22"}}, {"site_under_the_outermost_atoms_Å": 1.2, "the_guest_lies": "in the site", "formation_energy_eV": {"rev-vdW-DF2": -0.53, "RPBE": -0.35, "BEEF-vdW": -0.41, "r²SCAN+rVV10": -0.39, "range": "0.18 eV, 43% of their mean size", "signs": "agree"}, "energy_over_that_at_4.2_Å_eV": {"rev-vdW-DF2": -0.85, "RPBE": -0.87, "BEEF-vdW": -0.9, "r²SCAN+rVV10": -0.96, "range": "0.11 eV, 12% of their mean size", "signs": "agree"}, "in_rev-vdW-DF2": {"move_off_the_site_Å": 0.36, "height_over_the_clean_face's_outermost_atoms_Å": -0.87, "nearest_neighbours_Å": {"Si": [2.7, 2.73, 2.76, 2.76, 2.81, 2.82, 2.97, 3.05], "Ta": [3.25, 3.25]}, "bader_charge_e": 1.36, "largest_move_of_a_film_atom_Å": 0.4, "it_and_its_neighbours_Å": "Sc 0.00 0.00 -0.87; Si -1.29 -1.86 -2.35; Si 1.11 -0.77 -3.24; Si -2.51 -1.01 -0.31; Si 2.33 1.06 -1.92; Si -2.43 1.01 -1.84; Si -1.31 2.31 0.08; Si 2.63 -1.25 -0.29; Si -0.11 2.28 -2.89; Ta 1.13 3.04 -0.77; Ta 1.09 -2.97 -1.60"}}, {"site_under_the_outermost_atoms_Å": 3.3, "the_guest_lies": "in the site", "formation_energy_eV": {"rev-vdW-DF2": 0.19, "RPBE": 0.35, "BEEF-vdW": 0.3, "r²SCAN+rVV10": 0.33, "range": "0.16 eV, 55% of their mean size", "signs": "agree"}, "energy_over_that_at_4.2_Å_eV": {"rev-vdW-DF2": -0.13, "RPBE": -0.17, "BEEF-vdW": -0.18, "r²SCAN+rVV10": -0.24, "range": "0.11 eV, 61% of their mean size", "signs": "agree"}, "in_rev-vdW-DF2": {"move_off_the_site_Å": 0.18, "height_over_the_clean_face's_outermost_atoms_Å": -3.13, "nearest_neighbours_Å": {"Si": [2.64, 2.68, 2.7, 2.72, 2.76, 2.77, 2.85, 2.85, 2.89, 2.94], "Ta": [3.16, 3.23, 3.24]}, "bader_charge_e": 1.29, "largest_move_of_a_film_atom_Å": 0.66, "it_and_its_neighbours_Å": "Sc 0.00 0.00 -3.13; Si 0.04 2.55 -2.42; Si 1.23 -1.89 -4.57; Si -1.12 -0.77 -5.45; Si 2.38 -1.09 -2.37; Si -2.29 1.15 -4.16; Si 0.13 -2.20 -1.46; Si 0.00 2.15 -4.99; Si -2.52 -1.12 -2.40; Si 0.07 1.02 -0.42; Si 2.51 1.14 -4.14; Ta -2.38 1.41 -1.60; Ta -1.14 -2.96 -3.75; Ta 2.45 1.40 -1.55"}}, {"site_under_the_outermost_atoms_Å": 4.2, "the_guest_lies": "in the site", "formation_energy_eV": {"rev-vdW-DF2": 0.32, "RPBE": 0.53, "BEEF-vdW": 0.48, "r²SCAN+rVV10": 0.57, "range": "0.25 eV, 53% of their mean size", "signs": "agree"}, "in_rev-vdW-DF2": {"move_off_the_site_Å": 0.02, "height_over_the_clean_face's_outermost_atoms_Å": -4.14, "nearest_neighbours_Å": {"Si": [2.62, 2.64, 2.65, 2.68, 2.74, 2.75, 2.76, 2.84, 2.84, 2.87], "Ta": [3.19, 3.26, 3.27, 3.3]}, "bader_charge_e": 1.25, "largest_move_of_a_film_atom_Å": 0.05, "it_and_its_neighbours_Å": "Sc 0.00 0.00 -4.14; Si 1.17 1.98 -2.88; Si -0.06 -2.49 -5.01; Si 0.01 -0.29 -6.77; Si -1.20 0.79 -1.88; Si 2.33 1.13 -5.01; Si -2.37 -1.10 -3.27; Si 0.04 2.14 -5.87; Si 2.46 -1.10 -3.25; Si -0.03 -2.18 -2.31; Si -2.48 1.14 -5.02; Ta 1.19 -0.21 -1.18; Ta 2.39 -1.38 -5.87; Ta -2.42 -1.37 -5.87; Ta -1.20 3.04 -3.72"}}], "run_times": ["rev-vdW-DF2 single points on a crystal at several volumes in VASP, 3 runs (1 to 9 atoms): 398 to 716 s each on 16 vCPUs (AMD EPYC).", "RPBE single points on a crystal at several volumes in VASP, 3 runs (1 to 9 atoms): 25 to 119 s each on 16 vCPUs (AMD EPYC).", "BEEF-vdW single points on a crystal at several volumes in VASP, 3 runs (1 to 9 atoms): 386 to 758 s each on 16 vCPUs (AMD EPYC).", "r²SCAN+rVV10 single points on a crystal at several volumes in VASP, 3 runs (1 to 9 atoms): 97 to 454 s each on 16 vCPUs (AMD EPYC).", "a search with the learned potential PET-MAD, 5 runs (76 atoms): 51 to 81 s each on 16 vCPUs (AMD EPYC).", "rev-vdW-DF2 relaxation of a slab in VASP, with the learned potential PET-MAD choosing the steps, 7 runs (76 atoms): 472 to 1,006 s each on 16 vCPUs (AMD EPYC, Intel Xeon).", "rev-vdW-DF2 single point on a slab in VASP, with Bader's charges by critic2, 6 runs (76 atoms): 474 to 781 s each on 16 vCPUs (AMD EPYC, Intel Xeon).", "RPBE, BEEF-vdW and r²SCAN+rVV10 single points on a slab in VASP, 5 runs (76 atoms): 2,174 to 4,078 s each on 16 vCPUs (AMD EPYC, Intel Xeon).", "rev-vdW-DF2 test for spin in VASP, 5 runs (76 atoms): 673 to 1,056 s each on 16 vCPUs (AMD EPYC, Intel Xeon)."]}